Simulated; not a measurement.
{"formula": "LuFe2B2", "space_group": "I4/mmm", "property": "optical response and colour of a metal", "method": {"name": "r²SCAN", "program": "dft", "known_error": "In our tests on 21 metals, its reflectance near 633 nm missed the measured one by 4 percentage points in the median, but by 19 to 28 in copper, TiN and AuAl₂, and in an earlier test by 38 in VN."}, "notes": ["The spectrum is that of independent particles, without local fields or spin–orbit coupling. The free electrons' damping isn't calculated, but taken as 0.1 eV. The transitions between bands are smeared by 0.1 eV, and their lifetimes, which would smooth peaks and dips, are left out.", "A reflectance is a flat surface's at normal incidence, and the colour is that of its mirror reflection in daylight. They and ε are means over polarisations. The film is free-standing and has that mean ε, and the sunlight is AM1.5G. The sphere is far smaller than the wavelength, and a value for a range is a mean over photon energy.", "These are the figures of the magnetic order that is given, and can change much with that order. The plasma energy and colour can be far off if the moments are false.", "The lowest plasmon is taken as the first energy at which ε₁ rises through zero with an ε₂ under 2, or under 5 if that zero is sharp. The strongest peak of energy loss can lie far higher. Over 8 eV ε₁ often grazes zero, so the plasmon can be many eV wide, and another zero could have counted. Its energy hasn't been tested against measurement.", "The remaining notes are on the crystal's structure and ground state.", "r²SCAN puts the magnetic metals Cr, Fe and Co too low in energy beside many of their compounds, so one that has been made can seem unstable, most of all where that element is among its competing phases.", "r²SCAN can give a metal moments that are too large, or that the real one lacks, and can choose the wrong order."], "structure": {"cell": {"a": 3.436, "c": 9.322}, "sites": [["Lu", "2a", 0, 0, 0], ["Fe", "4d", 0, 0.5, 0.25], ["B", "4e", 0, 0, 0.394]], "relaxed_in": "r²SCAN", "starting_structure": "a calculated one from the Materials Project"}, "values": {"unscreened_plasma_energy_of_free_electrons_eV": 4.34, "least_unscreened_plasma_energy_over_polarisations_eV": 4.18, "polarisation_of_plasmon_and_onset": "none, as they are those of the mean ε", "lowest_plasmon_eV": 19.41, "interband_onset_eV": null, "reflectance_percent": {"450 nm": 51, "550 nm": 56, "633 nm": 54, "650 nm": 54}, "permittivity_at_633_nm": {"ε1": 2.8, "ε2": 23}, "interband_ε2": {"0.5 eV": 32, "0.75 eV": 36, "1 eV": 32, "1.25 eV": 27, "1.5 eV": 25, "2 eV": 23, "3 eV": 15, "5 eV": 6.7}, "colour_CIELAB": {"L*": 79, "a*": -2, "b*": 4, "C*": 4}, "sunlight_absorbed_by_an_opaque_piece_percent": 43, "daylight_through_a_10_nm_film_percent": 20, "width_of_hyperbolic_range_eV": 0.0, "absorption_of_a_small_sphere_in_water_um2_per_um3": {"400 to 700 nm": 14, "700 to 1350 nm": 5.0}, "mean_interband_ε2_from_800_to_2500_nm": 31}, "ground_state": {"method": "r²SCAN", "program": "dft", "energy_above_hull_meV_per_atom": 43, "magnetic_order": "ferromagnetic"}, "notes_on_the_results": {"notes": ["The free electrons' plasma energy is 4.34 eV (4.2 across c and 4.6 along c). The mean ε₁ first rises through zero at 0.91 eV, but with an ε₂ of 34 that is too damped to count as a plasmon. The lowest zero that is sharp, or has little loss, is the plasmon at 19.41 eV.", "Up to 8 eV, the mean ε₂ of the transitions between bands has a local peak of 37 at 0.7 eV. It is already over 1 at 0.3 eV, the lowest energy that is looked at, so no onset is given. A clear window, in which it stays under 1 just above the plasmon, is looked for only where the plasmon lies under 5 eV.", "At 633 nm, by axis, ε is 4.5 + 25i across c and −0.44 + 19i along c.", "The absorption of a small sphere of it in water has no strong, clear peak between 0.5 and 5 eV, but rises to 74 μm² per μm³ by 5 eV. The sphere's plasmon needs ε₁ near −3.5 and a small ε₂.", "From 0.79 eV to 2.18 eV, ε₁ is negative for one polarisation and positive for another, and that is the widest of several such stretches. But to count as hyperbolic it has to be larger in size than ε₂ in both, and no such range is 0.05 eV wide. Within that stretch it comes nearest at 1.22 eV, where ε is 8.7 + 28i across c and −9.1 + 29i along c."]}, "run_times": {"this_property": ["r²SCAN single point with independent-particle optics (5 atoms, 1,600 k-points, 34 empty bands, spin-polarised): 7.1 min on 4 vCPUs (AMD EPYC)."]}}